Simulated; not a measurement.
{"formula": "Ba3CaSi2", "space_group": "Ibam", "property": "quasiparticle band gap", "method": {"name": "G₀W₀ from HSE06, without phonons or spin–orbit coupling, but for the values that name the coupling", "program": "dft", "known_error": "In our tests on six crystals whose gaps in r²SCAN are too narrow to start from, G₀W₀ from HSE06 without spin–orbit coupling was 0.1 to 0.5 eV wider than the measured gap."}, "notes": ["For the gap with spin–orbit coupling, each band edge is moved as the coupling moves it in r²SCAN.", "The DFT code gives the quasiparticle levels, and our own scripts extrapolate them in plane waves and k-points and interpolate them onto a denser mesh of k-points."], "caution": "Some of these results are doubtful; see the notes after them.", "structure": {"cell": {"a": 7.693, "b": 16.066, "c": 7.276}, "sites": [["Ba", "4a", 0, 0, 0.25], ["Ba", "8j", 0.204, 0.313, 0], ["Ca", "4b", 0.5, 0, 0.25], ["Si", "8j", 0.2225, 0.6131, 0]], "relaxed_in": "r²SCAN", "starting_structure": "a calculated one from the Alexandria database"}, "values": {"band_gap_eV": 0.46, "gap_type": "direct", "valence_top_at": "Γ", "conduction_bottom_at": "Γ", "least_direct_gap_eV": 0.46, "numerical_error_eV": 0.06, "quasiparticle_weight_at_valence_top": 0.7, "quasiparticle_weight_at_conduction_bottom": 0.72, "gap_between_the_same_states_in_HSE06_eV": 0.34, "gap_between_the_same_states_with_bare_exchange_eV": 4.3, "band_gap_with_spin_orbit_eV": 0.46, "least_direct_gap_with_spin_orbit_eV": 0.46}, "ground_state": {"method": "r²SCAN", "program": "dft", "energy_above_hull_meV_per_atom": 44, "band_gap_eV": 0.15, "magnetic_order": "none"}, "notes_on_the_results": {"notes": ["Those differ slightly, which adds to the error of any difference between the runs, and can by itself fail a check.", "On 32 k-points, with the screening and the empty bands cut off at 100 eV, G₀W₀'s gap is an unconverged 0.35 eV. Extrapolating the mesh, from 16 and 32 points, changes that by +0.04 eV. Extrapolating the basis, by runs with harder PAW files and cutoffs of up to 260 eV on a coarser mesh, and by a remainder that is fitted to higher cutoffs in small cells, changes it by +0.08 eV. The numerical error is about ±0.06 eV, mostly from the basis.", "Spin–orbit coupling changes r²SCAN's gap by under 0.02 eV.", "With the coupling, r²SCAN's least direct gap is 0.15 eV. Its bands are taken not to be inverted, since the states on the gap's two sides don't exchange their weights on the elements."]}, "run_times": {"this_property": ["G₀W₀@HSE06 quasiparticle energies with their ground state (12 atoms, 16 k-points, 1,069 bands, 100 eV screening cutoff): 61 s on 16 vCPUs (Intel Xeon).", "G₀W₀@HSE06 quasiparticle energies with their ground state (12 atoms, 32 k-points, 1,069 bands, 100 eV screening cutoff): 63 s on 60 vCPUs (Intel Xeon).", "G₀W₀@HSE06 quasiparticle energies with their ground state (12 atoms, 4 k-points, 1,069 bands, 100 eV screening cutoff): 1.8 min on 4 vCPUs (Intel Xeon).", "HSE06 ground state for G₀W₀, with its SCF unconverged, 2 runs (12 atoms, 4 k-points): 17 to 25 s each on 16 vCPUs (Intel Xeon).", "HSE06 ground state for G₀W₀, with its SCF unconverged (12 atoms, 4 k-points): 20 s on 60 vCPUs (Intel Xeon).", "G₀W₀@HSE06 quasiparticle energies with their ground state, 2 runs (12 atoms, 4 k-points): 82 min (1,146 bands, 105 eV screening cutoff) and 87 min (2,212 bands, 165 eV screening cutoff) on 16 vCPUs (Intel Xeon).", "G₀W₀@HSE06 quasiparticle energies with their ground state (12 atoms, 4 k-points, 4,328 bands, 260 eV screening cutoff): 2.1 h on 60 vCPUs (Intel Xeon).", "r²SCAN+SOC single point with band energies, 2 runs (12 atoms, 32 k-points): 18 s (bands at 8 k-points) and 24 s (with a search for the band edges over many further k-points) on 16 vCPUs (Intel Xeon).", "r²SCAN single point with band energies (12 atoms, 32 k-points, bands at 8 k-points): 23 s on 4 vCPUs (Intel Xeon).", "Together these used 176 vCPU-hours."]}}